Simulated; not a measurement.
{"formula": "GdVO4", "space_group": "I4_1/amd", "property": "surface energy and band edges", "of": {"face": "(1 1 0)", "termination": "2 O, with GdV at 0.93 Å beneath it as cut"}, "method": {"name": "r²SCAN on a slab, with HSE06 for the band edges that are marked so", "program": "dft", "known_error": "Magnets with a gap are untested, and on ten faces of other crystals ionisation energies were on average 0.8 eV too low in r²SCAN and 0.4 eV off in HSE06, and up to 1.7 and 1.1 too low."}, "notes": ["The slab was started in the crystal's magnetic order, and no other was tried at the face.", "The band edges are the crystal's own, and leave out the face's states in the gap.", "The moments are sizes, for each element's outermost atoms, however deep those lie. Each is within a sphere whose radius is about 0.4 of its atom's shortest bond, so a change in that bond at the face changes the value by that alone.", "The cut breaks 12.4 Gd–O (2.34 Å) bonds per nm², for the two new faces together.", "The slab's atoms weren't shaken in DFT, so any distortion that orders the orbitals at the face may have been missed. In our tests with a U on six faces whose ions have a choice of orbitals, shaking lowered two surface energies, by 12 and 23%.", "The slab is bare and stoichiometric. A learned potential (PET-OMat, with Tb for Gd) chose its cut and starting positions, from which r²SCAN relaxed it, with its middle held. A reconstruction may have been missed.", "The remaining notes are on the crystal's structure and ground state.", "In a wide-gap oxide of Ti, V, Nb, Ta, Mo or W, the gap in r²SCAN is typically 0 to 15% below the measured edge of absorption, by our tests.", "r²SCAN can choose the wrong magnetic order, or give one to a crystal that really has none."], "structure": {"origin_choice": 2, "cell": {"a": 7.215, "c": 6.34}, "sites": [["Gd", "4a", 0, 0.75, 0.125], ["V", "4b", 0, 0.25, 0.375], ["O", "16h", 0, 0.0677, 0.2032]], "relaxed_in": "r²SCAN", "starting_structure": "a measured one from the Crystallography Open Database", "slab": {"atoms": 36, "thickness_A": 15.3, "surface_cell": {"a": 6.01, "b": 6.01, "gamma": 116.3}}}, "values": {"surface_energy_J_per_m2": 0.88, "ionisation_energy_eV": 8.05, "electron_affinity_eV": 4.67, "ionisation_energy_hse06_eV": 8.79, "electron_affinity_hse06_eV": 4.27, "gap_at_face_eV": 3.01, "filled_surface_states_above_valence_top_eV": 0.37, "tensile_surface_stress_averaged_over_directions_N_per_m": 1.6, "outer_atoms_move_out_from_slab_middle_A": {"O": 0.03}, "moment_within_spheres_of_topmost_atoms_μB": {"Gd": 6.85}, "their_moment_within_spheres_in_the_crystal_μB": {"Gd": 6.88}}, "ground_state": {"method": "r²SCAN", "program": "dft", "energy_above_hull_meV_per_atom": 0, "magnetic_order": "antiferromagnetic"}, "run_times": {"this_property": ["The learned potential PET-OMat, first guess at the structure, which DFT may not use (12 atoms): 8 s on 4 vCPUs (Intel Xeon).", "The learned potential PET-OMat, screening and relaxations of candidate slabs, 3 runs (at most 96 atoms): from 55 s (1 face) to 5.9 min (13 faces) on 16 vCPUs (Intel Xeon), summing to 8.1 min.", "r²SCAN relaxation in a fixed cell, 6 runs (9 k-points, spin-polarised, cell with vacuum): from 1.8 min (36 atoms, 5 steps) to 4.8 min (60 atoms, 4 steps) on 16 vCPUs, summing to 18 min.", "r²SCAN single point, 6 runs (spin-polarised, cell with vacuum): from 45 s (36 atoms, 16 k-points) to 3.1 min (60 atoms, 12 k-points) on 16 vCPUs, summing to 11 min.", "r²SCAN single point, 6 runs (spin-polarised): from 51 s (24 atoms, 4 k-points, cell with vacuum) to 1.9 min (36 atoms, 4 k-points, cell with vacuum) on 4 vCPUs, summing to 8.1 min.", "r²SCAN single point with band energies, 3 runs (spin-polarised, cell with vacuum): from 1.9 min (36 atoms, 16 k-points, bands at 20 k-points) to 4.8 min (60 atoms, 12 k-points, bands at 16 k-points) on 16 vCPUs (AMD EPYC), summing to 11 min.", "r²SCAN single point with band energies, 2 runs (12 atoms, bands at 1 k-point, spin-polarised): 18 s (3×3×3 k-mesh) and 26 s (45 k-points) on 4 vCPUs (Intel Xeon).", "HSE06 single point, 4 runs (spin-polarised): from 17 s (12 atoms, 3×3×3 k-mesh) to 24 min (36 atoms, 4 k-points, cell with vacuum) on 16 vCPUs (AMD EPYC), summing to 48 min.", "Together these used 26 vCPU-hours.", "These runs were for 3 cuts of its faces together."]}}